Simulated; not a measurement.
{"formula": "Fe2P2O7", "space_group": "P-1", "property": "core-level shift in X-ray photoemission", "of": {"line": "O 1s", "reference": "IrO₂, in space group 136"}, "method": {"name": "r²SCAN without a U or spin–orbit coupling, with a core electron taken out of one atom in a supercell of 88 atoms, and the valence electrons relaxed (ΔSCF). Our own script subtracts the reference crystal's result", "program": "VASP 6.6.1, with our DFT code and pydefect 0.10.1 for a charged supercell's images", "known_error": "Our only tests on magnets were ten lines of Fe, Co, Ni, NiO, Co₃Sn₂S₂, CuBi₂O₄ and VN (to which r²SCAN gives moments), of which divalent Cu's lay 1.5 eV below the measured one, and the others from 0.7 below to 0.4 above, while in ionic oxides without moments most lines were about 1 eV too high."}, "notes": ["The spins were started in the crystal's antiferromagnetic order, but without its U. The reference, IrO₂, is calculated with no moments allowed, so any shift includes what the moments themselves do.", "The hole leaves the supercell charged. The screening part includes a correction of +0.62 eV for its periodic images, with the electrons' permittivity of 3.3 to 3.4 that our DFT code gives in PBEsol+U.", "Counted from the valence band's top, as the known error's measurements of such crystals are too, a shift tells as much of that top as of the atom's charge. Counted from the Fermi level, as most spectra are, the line would lie higher by up to that top's real distance from the conduction band. The top is r²SCAN's, whose error differs between kinds of state, so a small shift between two crystals with unlike tops may be the functional's.", "The sites of O are numbered as the structure lists them, and a value without a site is the mean over its atoms.", "A positive shift is a higher binding energy than the reference's. The initial-state part is from the level's depth in the ground state, and the screening part is positive where the hole is screened less well than in the reference. Satellites, vibrations and surfaces are left out.", "The level's depth is from the crystal's own cell, and the screening part from two runs of the supercell with the same settings, with the hole and without. There the hole's atom is a species of its own, and the others may have softer PAW files.", "The reference was calculated at its measured structure.", "The remaining notes are on the crystal's structure and ground state.", "In our tests on oxides, the gap in r²SCAN with a U missed measured ones by 0.5 eV on average, and was about as often too wide as too narrow.", "r²SCAN+U can choose the wrong magnetic order, or give one to a crystal that really has none."], "structure": {"cell": {"a": 4.503, "b": 5.253, "c": 5.525, "alpha": 103.7, "beta": 97.93, "gamma": 99.09}, "sites": [["Fe", "2i", 0.4826, 0.318, 0.6991], ["P", "2i", 0.0914, 0.784, 0.7868], ["O", "1a", 0, 0, 0], ["O", "2i", 0.2126, 0.3812, 0.3698], ["O", "2i", 0.2757, 0.9351, 0.6355], ["O", "2i", 0.2786, 0.6223, 0.9195]], "relaxed_in": "r²SCAN+U (U = 2.5 eV on Fe)", "starting_structure": "a measured one from the Crystallography Open Database"}, "values": {"binding_energy_from_the_valence_band_top_eV": 532.47, "binding_energy_shift_eV": 2.47, "initial_state_part_eV": -0.1, "screening_part_eV": 2.57, "binding_energy_from_the_valence_band_top_by_site_eV": {"O1": 533.77, "O2": 532.29, "O3": 532.23, "O4": 532.25}, "binding_energy_shift_by_site_eV": {"O1": 3.77, "O2": 2.29, "O3": 2.23, "O4": 2.25}, "initial_state_part_by_site_eV": {"O1": 0.87, "O2": -0.24, "O3": -0.27, "O4": -0.25}, "screening_part_by_site_eV": {"O1": 2.91, "O2": 2.53, "O3": 2.5, "O4": 2.51}, "counted_from": "the valence band's top", "reference_counted_from": "the Fermi level"}, "ground_state": {"method": "r²SCAN+U", "program": "our DFT code", "energy_above_hull_meV_per_atom": 0, "magnetic_order": "antiferromagnetic"}, "run_times": {"this_property": ["Our DFT code, PBEsol+U DFPT permittivity and Born charges with their ground state (22 atoms, 100 k-points, spin-polarised): 8.8 min on 16 vCPUs (AMD EPYC).", "pydefect, image-charge correction: 3 s on 4 vCPUs (Intel Xeon).", "Its runs, timed or not, include those on its reference."]}}